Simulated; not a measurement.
{"reaction": "HfCl(NH2)3 → HfCl(NH2)2 + NH2", "what": "Loss of NH2 from triamidochlorohafnium as a radical, in the gas", "ligands": {"NH2": "amido"}, "about": "Each species is calculated as one uncharged molecule in vacuum, in its lowest form found, whatever its form in a real solid, liquid or vapour. Molecules are chosen to fill series, and some have never been made.", "series": ["Loss of NH2 from MCl(NH2)3 as a radical, in the gas", "Loss of X from HfClX3 as a radical, in the gas", "Loss of NH2 from Hf(NH2)3Z as a radical, in the gas", "Loss of NH2 from Hf(NH2)ₙCl₄₋ₙ as a radical, in the gas"], "method": {"program": "The DFT code, in Gaussian basis sets, with all electrons and scalar relativity (X2C).", "structures": "Shapes, conformers and spins were searched with the learned potential OrbMol-v2. The lowest few of each spin were then relaxed in PBE0-D3(BJ), which also gave the harmonic vibrations. That used x2c-TZVPPall on C and H, and the energies' basis on other atoms.", "energies": "Single points on those structures, each with a search for lower electronic states, in x2c-TZVPPall (quadruple zeta from K on) with added diffuse functions, and with no counterpoise correction. Open shells are unrestricted, and so is a singlet where that lowers it. Each species has the spin that is lowest in ωB97M-V, which is the main method. ωB97M(2) is a double hybrid. Its second-order term can fail badly for a partly filled d shell, above all in the first row.", "CCSD(T)": "On restricted Hartree–Fock orbitals, in x2c-TZVPPall, plus MP2's change on going to x2c-QZVPPall with added diffuse functions. Hf to Hg instead have cc-pwCVTZ-PP and cc-pwCVQZ-PP, with core potentials. The valence is correlated, with any shells just under it, and the rest is frozen. It isn't extrapolated to a complete basis.", "thermal_terms": "An ideal gas at 1 bar, of rigid rotors with PBE0-D3(BJ)'s unscaled harmonic vibrations. The entropy of modes under about 100 cm⁻¹ is damped by Grimme's formula. Only one conformer counts, so entropies and free energies of floppy molecules are rough. All the methods share these terms, and the spin–orbit shift.", "charges_and_bond_orders": "Intrinsic charges and spin populations come from the DFT code's own form of intrinsic atomic orbitals, and bond orders are Wiberg–Mayer indices in similar orbitals.", "spin_orbit_coupling": "Its shift is that of self-consistent two-component PBE0, in a triple-zeta basis with spin–orbit core potentials on heavy atoms. A light degenerate radical has its first-order lowering instead, and a free F, Cl or Br atom has its hydride's shift plus that lowering (an atom's from the DFT code's built-in PBE atom)."}, "check_against_measurements": "This reaction counts as unchecked, as the check had too few cases like it. On 30 measured transition metals' bond enthalpies (nearly all to F, Cl or methyl, and none of them to Zr or Hf), ωB97M-V is off by a mean of 18 kJ/mol (4.8%), and passes the marks that were set beforehand.", "check_of_the_search": "Of 139 random reactions that were searched again, with 2.5 times the effort and other random starts, 0 of 263 species and 2 of 32 saddles came out over 4 kJ/mol lower. The largest fall in a barrier was 41 kJ/mol (13%). The reaction enthalpies moved by a mean of 0.1 kJ/mol (0.04%). That leaves out 1 whose repeat hadn't ended.", "products_less_reactants": {"enthalpy_at_298_K_kJ_per_mol": {"ωB97M-V": 447.3, "PBE0-D3(BJ)": 431.2, "r²SCAN-D4": 425.1, "ωB97M(2)": 447.8, "CCSD(T)": 444.4}, "agreement": "The 5 values agree on its sign. They span 23 kJ/mol, or 5% of ωB97M-V's.", "its_parts_kJ_per_mol": {"ωB97M-V electronic energy": 459.5, "spin–orbit shift": 0.0, "PBE0-D3(BJ) zero-point energy": -17.1, "heating to 298 K": 4.8}, "PBE0-D3(BJ)_entropy_at_298_K_J_per_mol_K": 165, "ωB97M-V_Gibbs_energy_at_1_bar_kJ_per_mol": {"298 K": 398, "500 K": 365, "700 K": 334}, "D3(BJ)_dispersion's_part_of_PBE0's_value_kJ_per_mol": 6.6}, "the_broken_bond_in_PBE0-D3(BJ)": {"ligand": "NH2", "distances_Å": {"Hf–N": 2.012}, "bond_order": 1.08, "relaxed_force_constant_N_per_m": 335, "ligand's_intrinsic_charge_e": -0.33, "ligand's_Bader_charge_e": -0.6, "electronic_energy_to_part_the_unrelaxed_fragments_kJ_per_mol": 469, "their_relaxation_afterwards_kJ_per_mol": {"the rest": -24, "the ligand": -2}}, "ceilings_on_the_rate": {"method": "A rough ceiling, as no path was searched: the equilibrium constant, times the rate at which the two products would rejoin if every collision of hard spheres 5 Å across did so, and at most kT/h. A barrier to rejoining, a change of spin or the need to line up makes the real rate lower, perhaps by powers of ten. It's the forward rate alone, in the high-pressure limit, so a small molecule at a reactor's pressure can be far slower, and a surface far faster. The rates aren't checked against measurements, and an error of 10 kJ/mol changes one 8-fold at 300 °C. The methods share their entropies, whose error can be tenfold too, and isn't in the spread.", "200 °C": {"log10_of_the_rate_per_s": {"ωB97M-V": -30.8, "PBE0-D3(BJ)": -29.0, "r²SCAN-D4": -28.4, "ωB97M(2)": -30.9, "CCSD(T)": -30.5}, "spread_across_methods_in_powers_of_ten": 2.5, "in_ωB97M-V": {"set_by": "the products' parting", "ΔH_kJ_per_mol": 446, "log10_of_the_prefactor_of_exp(−ΔH/RT)_per_s": 18.4}}, "300 °C": {"log10_of_the_rate_per_s": {"ωB97M-V": -22.3, "PBE0-D3(BJ)": -20.8, "r²SCAN-D4": -20.3, "ωB97M(2)": -22.3, "CCSD(T)": -22.0}, "spread_across_methods_in_powers_of_ten": 2.1, "in_ωB97M-V": {"set_by": "the products' parting", "ΔH_kJ_per_mol": 445, "log10_of_the_prefactor_of_exp(−ΔH/RT)_per_s": 18.2}}, "400 °C": {"log10_of_the_rate_per_s": {"ωB97M-V": -16.3, "PBE0-D3(BJ)": -15.1, "r²SCAN-D4": -14.6, "ωB97M(2)": -16.4, "CCSD(T)": -16.1}, "spread_across_methods_in_powers_of_ten": 1.8, "in_ωB97M-V": {"set_by": "the products' parting", "ΔH_kJ_per_mol": 444, "log10_of_the_prefactor_of_exp(−ΔH/RT)_per_s": 18.1}}}, "species": [{"species": "HfCl(NH2)3", "name": "triamidochlorohafnium", "formula": "H6ClHfN3", "spin": "singlet", "starts_relaxed": {"by the learned potential": 32, "by DFT, until clearly higher": 1}, "in_PBE0-D3(BJ)": {"bonds_to_the_centre": [{"ligand": "Cl", "count": 1, "distances_Å": {"Hf–Cl": 2.369}, "bond_order": 0.9, "relaxed_force_constant_N_per_m": 210, "ligand's_intrinsic_charge_e": -0.44}, {"ligand": "NH2", "count": 3, "distances_Å": {"Hf–N": 2.012}, "bond_order": 1.08, "relaxed_force_constant_N_per_m": 335, "ligand's_intrinsic_charge_e": -0.33}], "angles_degrees": {"Cl–Hf–N": [112], "N–Hf–N": [107]}, "centre's_charge_e": {"intrinsic": 1.43, "Bader": 2.5}, "dipole_moment_D": 2.72, "highest_filled_level_eV": -7.42, "orbital_gap_eV": 6.85, "zero_point_energy_kJ_per_mol": 197.5, "entropy_at_298_K_J_per_mol_K": 399, "strongest_harmonic_infrared_bands_[cm⁻¹,km/mol]": [[464, 339], [499, 99], [630, 305], [1541, 149], [3570, 118]], "atoms_Å": "Hf 0.000 0.000 0.000; Cl -1.571 1.739 0.341; N 0.453 -0.949 1.715; H 1.379 -1.131 2.072; H -0.224 -1.255 2.401; N -0.685 -1.395 -1.278; H -0.704 -2.392 -1.123; H -1.144 -1.196 -2.157; N 1.730 0.693 -0.759; H 2.218 1.513 -0.427; H 2.212 0.337 -1.571"}}, {"species": "HfCl(NH2)2", "name": "diamidochlorohafnium", "formula": "H4ClHfN2", "spin": "doublet", "⟨S²⟩_in_ωB97M-V": 0.752, "starts_relaxed": {"by the learned potential": 32, "by DFT, until clearly higher": 5}, "in_PBE0-D3(BJ)": {"bonds_to_the_centre": [{"ligand": "Cl", "count": 1, "distances_Å": {"Hf–Cl": 2.348}, "bond_order": 0.97, "relaxed_force_constant_N_per_m": 218, "ligand's_intrinsic_charge_e": -0.41}, {"ligand": "NH2", "count": 2, "distances_Å": {"Hf–N": 2.002}, "bond_order": 1.13, "relaxed_force_constant_N_per_m": 340, "ligand's_intrinsic_charge_e": -0.32}], "angles_degrees": {"Cl–Hf–N": [122], "N–Hf–N": [115]}, "centre's_charge_e": {"intrinsic": 1.05, "Bader": 1.94}, "centre's_intrinsic_spin_population": 1.05, "dipole_moment_D": 2.99, "highest_filled_level_eV": -4.74, "orbital_gap_eV": 3.24, "zero_point_energy_kJ_per_mol": 130.0, "entropy_at_298_K_J_per_mol_K": 369, "strongest_harmonic_infrared_bands_[cm⁻¹,km/mol]": [[482, 194], [639, 191], [1543, 106], [3558, 88], [3647, 54]], "atoms_Å": "Hf 0.000 0.000 0.000; Cl -0.412 -2.030 -1.106; N 1.659 1.075 -0.314; H 1.883 1.954 0.134; H 2.417 0.844 -0.942; N -1.281 0.779 1.327; H -1.151 1.648 1.828; H -2.164 0.381 1.617"}}, {"species": "NH2", "name": "aminyl radical", "formula": "H2N", "smiles": "[NH2]", "spin": "doublet", "⟨S²⟩_in_ωB97M-V": 0.753}], "run_times": ["search over shapes, conformers and spins, with the learned potential OrbMol-v2, 3 runs (3 to 11 atoms): 13 to 74 s each on 4 vCPUs (AMD EPYC).", "PBE0-D3(BJ) relaxations and vibrations, in the DFT code (11 atoms): 159 s on 8 vCPUs (AMD EPYC).", "single points in four functionals, with PBE0's charges and bond orders, in the DFT code (11 atoms): 72 s on 8 vCPUs (AMD EPYC).", "PBE0-D3(BJ) relaxations and vibrations, in the DFT code, 2 runs (3 to 8 atoms): 11 to 1,437 s each on 4 vCPUs (AMD EPYC).", "single points in four functionals, with PBE0's charges and bond orders, in the DFT code, 2 runs (3 to 8 atoms): 13 to 202 s each on 4 vCPUs (AMD EPYC).", "PBE0 single points without and with spin–orbit coupling, in the DFT code, 3 runs (3 to 11 atoms): 6 to 61 s each on 4 vCPUs (AMD EPYC).", "CCSD(T) in a triple-zeta basis, and MP2 in a quadruple-zeta one, in the DFT code, 2 runs (8 to 11 atoms): 71 to 120 s each on 16 vCPUs (AMD EPYC).", "CCSD(T) in a triple-zeta basis, and MP2 in a quadruple-zeta one, in the DFT code (3 atoms): 6 s on 4 vCPUs (AMD EPYC).", "PBE0-D3(BJ) single points of the two unrelaxed fragments, in the DFT code (8 atoms): 14 s on 4 vCPUs (AMD EPYC)."]}